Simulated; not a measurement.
{"formula": "Tl2CdMnCl6", "space_group": "R-3", "property": "orbital make-up of the electronic states", "method": {"name": "r²SCAN+U+rVV10 (U = 1.7 eV on Mn), with Löwdin's projections of the states", "program": "our DFT code", "known_error": "In our tests on eleven compounds of Cr to Ni, VASP's U, which acts on other orbitals than our DFT code's, gave the d states 1 to 9 points more of the valence edge, in one made the lowest empty state another band's, and moved the d states' centre up by up to 0.4 eV and the anion's p down by up to 0.6 in the five where those were compared, while another choice of orbitals often changes a share by 10 to 60% of itself."}, "notes": ["Our DFT code projects the states on free atoms' orbitals, made orthogonal by Löwdin's method, and our own script averages over energy, so counts and shares are approximate.", "A shell's centre is the mean energy of the middle 80% of its filled states, over all its element's atoms, and its marks are the means around their 10% and 90% points. Its count includes its share of the bonds, so a formally empty shell has one too.", "In our tests against measurement (in arXiv:1505.05245 and arXiv:2007.11150), r²SCAN put the d states of Zn and Cd 1.6 to 3.2 eV too high.", "Energies are from the valence-band top, and states are counted down to −12 eV, or −17 for Tl 6s, Tl 6p, Cd 4d and Cl 3p. A shell may have gaps between its marks, so its centre is a mean and needn't be a level. Weight in a distant band can pull a mark far out, and the centre too.", "The U lowers the filled states of the shell that it acts on and raises the empty ones, so these figures depend on its size.", "The shares of the highest filled and the lowest empty state are means over any states that are degenerate with them. Those within 0.3 eV can differ, since a flatter band nearby can outweigh that state.", "These states are calculated without spin–orbit coupling, which would split Tl 6p.", "The remaining notes are on the crystal's structure and ground state.", "In our tests on five chlorides and bromides, the gap in r²SCAN with a U was up to 1.5 eV too narrow.", "r²SCAN+U+rVV10 can choose the wrong magnetic order, or give one to a crystal that really has none."], "caution": "Some of these results are doubtful; see the notes after them.", "values": {"filled_shells": {"Tl 6s": {"electrons_per_atom": 2.0, "centre_eV": -3.34, "lower_mark_eV": -4.6, "upper_mark_eV": -0.9}, "Tl 6p": {"electrons_per_atom": 0.7, "centre_eV": null, "lower_mark_eV": null, "upper_mark_eV": -1.7}, "Cd 4d": {"electrons_per_atom": 10.0, "centre_eV": -7.54, "lower_mark_eV": -7.7, "upper_mark_eV": -6.9}, "Mn 3d": {"electrons_per_atom": 5.2, "centre_eV": -2.95, "lower_mark_eV": -4.4, "upper_mark_eV": -0.8}, "Cl 3p": {"electrons_per_atom": 5.6, "centre_eV": -2.32, "lower_mark_eV": -4.4, "upper_mark_eV": -1.1}}, "shares_within_0.3_eV_of_the_valence_band_top_percent": {"Cl 3p": 65, "Mn 3d": 30, "Cd 4d": 3, "the rest": 2}, "shares_within_0.3_eV_of_the_conduction_band_bottom_percent": {"Cl 3p": 10, "Tl 6s": 1, "Mn 3d": 1, "the rest": 87}, "shares_of_the_highest_filled_state_percent": {"Cl 3p": 66, "Mn 3d": 29, "Cd 4d": 3, "the rest": 1}, "shares_of_the_lowest_empty_state_percent": {"Cl 3p": 8, "Tl 6s": 2, "the rest": 89}}, "structure": {"cell": {"a": 7.205, "c": 17.186}, "sites": [["Tl", "6c", 0, 0, 0.2513], ["Cd", "3a", 0, 0, 0], ["Mn", "3b", 0, 0, 0.5], ["Cl", "18f", 0.0072, 0.4468, 0.2491]], "relaxed_in": "r²SCAN+U+rVV10 (U = 1.7 eV on Mn)", "starting_structure": "a calculated one from the Alexandria database"}, "ground_state": {"method": "r²SCAN+U+rVV10", "program": "our DFT code", "energy_above_hull_meV_per_atom": 25, "magnetic_order": "antiferromagnetic"}, "notes_on_the_results": {"notes": ["Part of Tl 6p lies far down, among the s bands, which pull its lower mark down to −14.8 eV, and can pull its centre too, which comes out at −5.18 eV, so neither is given as a value.", "The rest of the states lies in shells that aren't named, such as most elements' outer s, or in no orbital, as between the atoms. At the conduction-band bottom it is so large that the named shells are a poor description. Most metals' empty p shells aren't projected on, so their neighbours' counts and shares take in part of that weight."]}, "run_times": {"this_property": ["Our DFT code, r²SCAN+U+rVV10 single point with density of states (20 atoms, 48 k-points, 384-point k-mesh for the density of states, spin-polarised): 7.0 min on 16 vCPUs (Intel Xeon)."]}}